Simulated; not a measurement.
{"formula": "C6H6Au2N4Sn", "space_group": "C2/c", "property": "Bader charges", "method": {"name": "r²SCAN+rVV10, with Bader's analysis of the density", "program": "our DFT code", "known_error": "In our tests on over 100 crystals, our DFT code's and VASP's mean charges of an element differed by 0.01 e in the median, and by about 0.3 e at most, in perchlorates, where our DFT code's match a calculation with all the electrons."}, "notes": ["Sites are numbered by element in the order of the structure's list, and are given only where an element's atoms differ by 0.05 e or more.", "A Bader charge is not an oxidation state: in a salt it's usually smaller, and in an alloy it also counts how the atoms share the space.", "Our own script averages the atoms' charges, and gives any maximum of the density on a bond between two like atoms of a non-metal or metalloid to those atoms.", "The values leave out spin–orbit coupling.", "The remaining notes are on the crystal's structure and ground state.", "The gap in r²SCAN+rVV10 is typically 20 to 30% too narrow, by our tests.", "With spin–orbit coupling a gap in r²SCAN+rVV10 is usually too narrow, so it needn't be nearer the real one than the gap without."], "caution": "The crystal's structure or ground state is in some doubt; see the notes after the results.", "structure": {"cell": {"a": 18.242, "b": 10.605, "c": 6.318, "beta": 109.47}, "sites": [["Au", "4a", 0, 0, 0], ["Au", "4e", 0, 0.2672, 0.25], ["Sn", "4c", 0.25, 0.25, 0], ["C", "8f", 0.099, 0.2727, 0.5014], ["C", "8f", 0.1055, 0.0674, 0.0537], ["C", "8f", 0.196, 0.3946, 0.1241], ["N", "8f", 0.1573, 0.2749, 0.6496], ["N", "8f", 0.1665, 0.1104, 0.0819], ["H", "8f", 0.1341, 0.3943, 1.0282], ["H", "8f", 0.2053, 0.3746, 0.3], ["H", "8f", 0.222, 0.4847, 0.1074]], "relaxed_in": "r²SCAN+rVV10", "starting_structure": "a measured one from the Crystallography Open Database"}, "values": {"mean_charges_e": {"Au": 0.34, "Sn": 2.06, "C": 0.47, "N": -1.47, "H": 0.05}, "charges_of_unlike_sites_e": {"C1": 0.92, "C2": 0.92, "C3": -0.43}, "mean_basin_volumes_Å3": {"Au": 27.5, "Sn": 13.2, "C": 12.0, "N": 20.7, "H": 6.8}}, "ground_state": {"method": "r²SCAN+rVV10", "program": "our DFT code", "energy_above_hull_meV_per_atom": 332, "magnetic_order": "none"}, "notes_on_the_results": {"notes": ["The basins leave out 8% of the cell, where the density is under 0.001 electrons per bohr³.", "The remaining notes are on the crystal's structure and ground state.", "Its volume ends 7% smaller than in the measured structure from which it began."]}, "run_times": {"this_property": ["Our DFT code, r²SCAN+rVV10 single point with Bader charges (38 atoms, 72 k-points): 24 s on 16 vCPUs (AMD EPYC)."]}}